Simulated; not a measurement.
{"formula": "SrCo2Ge2", "space_group": "I4/mmm", "property": "dilute substitutional solute", "of": {"solute": "B", "on_the_site_of": "Ge"}, "method": {"name": "r²SCAN supercell, relaxed in a fixed cell and corrected for its strain", "program": "dft", "known_error": "In pure non-magnetic metals, plain r²SCAN missed 22 measured heats of solution by 0.13 eV on average and up to 0.5, 32 changes of volume by 0.6 Å³ and up to 3.8, with transition metals' the worst, and 18 bindings with a vacancy by 0.07 eV and up to 0.2, and all three heats at saturation were 0.3 to 0.7 eV too high; no compound was checked; no magnet was checked in this functional."}, "notes": ["One atom of B took the place of one of Ge in an antiferromagnetic supercell of 60 atoms that repeats every 10.7 Å, and the atoms were relaxed in the fixed cell.", "The remaining notes are on the crystal's structure and ground state.", "r²SCAN can give a metal moments that are too large, or that the real one lacks, and can choose the wrong order."], "caution": "The crystal's structure or ground state is in some doubt; see the notes after the results.", "structure": {"cell": {"a": 4.095, "c": 10.686}, "sites": [["Sr", "2a", 0, 0, 0], ["Co", "4d", 0, 0.5, 0.25], ["Ge", "4e", 0, 0, 0.3599]], "relaxed_in": "r²SCAN", "starting_structure": "a calculated one from the Materials Project"}, "values": {"replaces": "Ge", "heat_of_solution_from_its_element_eV": 0.46, "chemical_potential_of_the_replaced_atom_for_that_heat_from_its_element_eV": -0.37, "heat_of_solution_at_saturation_eV": 1.04, "change_of_volume_Å3_per_solute_atom": -7.4}, "ground_state": {"method": "r²SCAN", "program": "dft", "energy_above_hull_meV_per_atom": 0, "magnetic_order": "antiferromagnetic"}, "notes_on_the_results": {"notes": ["Its heat of solution on Ge is 0.46 eV, counted from α-rhombohedral B (space group R-3m). That is for the growth of the host that favours the solute most, with a chemical potential, counted from the element at 0 K, of −0.37 eV for Ge, in equilibrium with elemental Co and solid SrGe from the Materials Project. At saturation the heat on Ge is 1.04 eV, with chemical potentials, counted from the elements at 0 K, of −0.57 eV for B and −0.37 eV for Ge, in equilibrium with elemental Co, solid CoB from the Materials Project and solid SrGe from the Materials Project. The higher the heat at saturation, the less dissolves there. The other elements' sites weren't calculated, and may be cheaper.", "Relaxing moves the nearest atoms: 4 Co by 0.13 Å inwards. The B ends 0.58 Å off the site, and as nearest neighbours has 4 Co at 1.99 Å. By the cell's stress and the host's bulk modulus, each atom of B would shrink the crystal by 7.4 Å³, or 41% of a mean atom's volume. The B has next to no moment.", "No site between the atoms was calculated, and B usually prefers one in a metal. The cell was relaxed again after the B had been pushed 0.3 Å off its place, so that no symmetry could hold it. That gained no more than 0.02 eV. A lower form may still have been missed. Zero-point motion and the entropy of vibrations are left out.", "The remaining notes are on the crystal's structure and ground state.", "In its magnetic order, a distortion strains the crystal by up to 0.3%, which is averaged out in the structure that is given."]}, "run_times": {"this_property": ["Choice of a supercell: 3 s on 16 vCPUs (AMD EPYC).", "r²SCAN single point, 4 runs (spin-polarised): from 34 s (10 atoms, 864 k-points) to 9.4 min (60 atoms, 144 k-points) on 16 vCPUs (AMD EPYC), summing to 11 min.", "r²SCAN relaxation in a fixed cell, 3 runs (60 atoms, 16 k-points, spin-polarised): from 1.8 min (4 steps) to 3.7 min (6 steps) on 16 vCPUs (AMD EPYC), summing to 8.5 min.", "Together these used 5.3 vCPU-hours.", "Its runs, timed or not, include those on the perfect crystal, but not any shared ones behind its elements' energies and its competing phases."]}}